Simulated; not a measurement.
{"formula": "SrLaAuSe2S", "space_group": "Cmcm", "property": "dielectric response", "method": {"name": "r²SCAN perturbation theory for the field, and r²SCAN+rVV10 finite displacements for the vibrations, at 0 K", "program": "dft", "known_error": "In our tests against measurements, in r²SCAN, electronic permittivities over 5, in transition metals' compounds, were typically 16% too high (12 crystals)."}, "notes": ["The indices and the reflectance, at normal incidence, hold well below the gap and above the vibrations, and the polarisability is by Clausius and Mossotti's relation. A single permittivity is a mean over directions, and the single index and the reflectance follow from the mean electronic permittivity. The principal indices are listed lowest first, and the birefringence is their spread.", "Tensors have x along a and y in the plane of a and b, and a Born tensor is that of the atom at its site's listed position, with a row for each direction of the field.", "The listed frequencies are harmonic, at Γ and transverse, with each degenerate set given once. Stability away from Γ wasn't calculated.", "The values leave out spin–orbit coupling.", "The remaining notes are on the crystal's structure and ground state.", "The gap in r²SCAN+rVV10 is typically 20 to 30% too narrow, by our tests."], "caution": "Some of these results are doubtful; see the notes after them.", "values": {"static_permittivity": null, "electronic_permittivity": 7.17, "ionic_permittivity": null, "refractive_index": 2.68, "principal_refractive_indices": [2.603, 2.69, 2.737], "birefringence": 0.134, "reflectance_below_the_gap": 0.208, "electronic_polarisability_Å3_per_formula_unit": 24.7, "static_permittivity_tensor": null, "electronic_permittivity_tensor": [[7.49, 0, 0], [0, 6.77, 0], [0, 0, 7.24]], "born_charges_e": [{"site": "Sr", "mean": 2.89, "tensor": [[2.7, 0, 0], [0, 3.32, 0], [0, 0, 2.64]]}, {"site": "La", "mean": 3.8, "tensor": [[4.29, 0, 0], [0, 2.59, 0.74], [0, 0.56, 4.54]]}, {"site": "Au", "mean": 0.67, "tensor": [[0.87, 0, 0], [0, 0.78, 0], [0, 0, 0.36]]}, {"site": "Se", "mean": -2.34, "tensor": [[-2.52, 0, 0], [0, -2.22, 0.24], [0, 0.34, -2.26]]}, {"site": "S", "mean": -2.69, "tensor": [[-2.82, 0, 0], [0, -2.24, 0], [0, 0, -3.01]]}], "infrared_active_frequencies_cm-1": [10, 52, 59, 69, 94, 95, 114, 123, 128, 133, 166, 170, 174, 195, 207, 227], "permittivity_that_each_adds": null, "other_optical_frequencies_cm-1": [18, 47, 54, 57, 68, 76, 97, 117, 126, 127, 136, 147, 170, 174, 193, 230, 246], "highest_polar_longitudinal_frequency_cm-1": 249}, "structure": {"cell": {"a": 4.209, "b": 13.619, "c": 10.739}, "sites": [["Sr", "4c", 0, 0.2572, 0.25], ["La", "4a", 0, 0, 0], ["Au", "4c", 0, 0.5266, 0.25], ["Se", "8f", 0, 0.3492, 0.5653], ["S", "4c", 0, 0.9156, 0.25]], "relaxed_in": "r²SCAN+rVV10", "starting_structure": "a calculated one from the Open Quantum Materials Database"}, "ground_state": {"method": "r²SCAN+rVV10", "program": "dft", "energy_above_hull_meV_per_atom": 78, "magnetic_order": "none"}, "notes_on_the_results": {"notes": ["The static permittivity is too unsure to count as a result. A polar vibration, at 10 cm⁻¹, is too near zero to tell whether the crystal would distort, since for such a vibration a real frequency under 20 cm⁻¹ can't be told from an imaginary one. As calculated, the static permittivity would be 48.9 along a, 13.5 along b and 18.3 along c, with a mean of 26.9. The polar vibrations' mean frequency, weighted by what each adds and taken over inverse squares, is only roughly 13 cm⁻¹.", "The lowest optical vibration's kinetic energy is 66% Au and 20% Se, and the highest one's 97% S.", "The structure's symmetry forbids piezoelectricity."]}, "run_times": {"this_property": ["r²SCAN+rVV10 finite-difference Γ-point phonons with their ground state (12 atoms, 81 k-points): 1.9 min on 16 vCPUs (Intel Xeon).", "r²SCAN DFPT permittivity and Born charges with their ground state (12 atoms, 81 k-points, further k-points of its own for the field's response): 72 s on 16 vCPUs (AMD EPYC).", "Together these used 50 vCPU-minutes."]}}